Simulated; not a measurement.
{"formula": "C16H28MnN10O10", "space_group": "P-1", "property": "refractive index and optical absorption", "method": {"name": "r²SCAN+rVV10 by independent particles, moved to HSE06's gap, without excitons, local fields, phonons or spin–orbit coupling", "program": "dft", "known_error": "We have no test on magnets, and in our tests on 54 other crystals with direct gaps over 1.2 eV, it missed the refractive index measured below the gap by 3% on average."}, "notes": ["In a magnet one shift for all transitions is crude, and those within an ion's own shell, which colour many such crystals, are missing.", "The onsets share the error of HSE06's gap. We have no test on such salts of divalent manganese, and in our tests on ten ionic halides without moments, to which it gave 4 to 6 eV, HSE06 was 1.1 to 2.6 eV narrower than the measured band gap.", "Coordinates of k are in the reciprocal axes of the conventional cell.", "The remaining notes are on the crystal's structure and ground state.", "Without a U, the gap in r²SCAN+rVV10 of a compound with moments on an open d shell can be several times too narrow.", "r²SCAN+rVV10 can choose the wrong magnetic order, or give one to a crystal that really has none."], "caution": "The crystal's structure or ground state is in some doubt; see the notes after the results.", "values": {"refractive_index_at_long_wavelengths": 1.61, "electronic_permittivity": 2.6, "refractive_index_at_589_nm": 1.63, "refractive_index_at_589_nm_by_polarisation": {"at 20° from a": 1.55, "at 47° from b": 1.65, "at 43° from b": 1.69}, "birefringence_at_long_wavelengths": 0.128, "birefringence_at_589_nm": 0.136, "abbe_number": 51, "onset_of_direct_absorption_at_1_per_μm_eV": 5.4, "onset_above_band_gap_eV": 1.12, "onset_of_direct_absorption_at_10_per_μm_eV": 6.65, "direct_absorption_at_589_nm_per_μm": 0, "efficiency_of_an_ideal_solar_cell_0.5_μm_thick_by_direct_absorption_percent": 0.0}, "structure": {"cell": {"a": 7.55, "b": 9.028, "c": 9.112, "alpha": 95.95, "beta": 106.97, "gamma": 96.16}, "sites": [["Mn", "1a", 0, 0, 0], ["C", "2i", 0.0764, 0.857, 0.3181], ["C", "2i", 0.1411, 0.7887, 0.5867], ["C", "2i", 0.2503, 0.0725, 0.3621], ["C", "2i", 0.2554, 0.6633, 0.6005], ["C", "2i", 0.276, 0.0221, 0.5022], ["C", "2i", 0.3995, 0.6363, 0.7231], ["C", "2i", 0.4366, 0.3171, 0.8613], ["C", "2i", 0.454, 0.6001, 0.2308], ["O", "2i", 0.0084, 0.5378, 0.8173], ["O", "2i", 0.1178, 0.2357, 0.0615], ["O", "2i", 0.257, 0.9622, 0.9463], ["O", "2i", 0.3095, 0.3775, 0.8959], ["O", "2i", 0.4836, 0.1929, 0.8966], ["N", "2i", 0.1253, 0.9685, 0.2476], ["N", "2i", 0.1645, 0.885, 0.4722], ["N", "2i", 0.2121, 0.5411, 0.4897], ["N", "2i", 0.3196, 0.4406, 0.5373], ["N", "2i", 0.4343, 0.4982, 0.6785], ["H", "2i", 0.0213, 0.2435, 0.7369], ["H", "2i", -0.0067, 0.7417, 0.5531], ["H", "2i", 0.0574, 0.4927, 0.2941], ["H", "2i", 0.0556, 0.3147, 0.1018], ["H", "2i", 0.1281, 0.5007, 0.8397], ["H", "2i", 0.1879, 0.2842, 0.9994], ["H", "2i", 0.1751, 0.8591, 0.6986], ["H", "2i", 0.309, 0.1772, 0.3366], ["H", "2i", 0.3373, 0.0516, 0.9362], ["H", "2i", 0.3381, 0.9028, 0.0135], ["H", "2i", 0.3615, 0.0683, 0.6184], ["H", "2i", 0.3258, 0.5348, 0.1509], ["H", "2i", 0.4155, 0.6804, 0.3097], ["H", "2i", 0.4738, 0.7007, 0.8348]], "relaxed_in": "r²SCAN+rVV10", "starting_structure": "a measured one from the Crystallography Open Database"}, "ground_state": {"method": "r²SCAN+rVV10", "program": "dft", "energy_above_hull_meV_per_atom": 193, "magnetic_order": "ferromagnetic", "kind_of_order_is_decided_in_this_method": false}, "notes_on_the_results": {"notes": ["Every transition is moved up by 1.84 eV, which makes the least direct gap 4.28 eV, as in HSE06. That is also its band gap, to within 0.02 eV.", "The transition across r²SCAN+rVV10's least direct gap, at the zone-boundary point k = (0.5, 0, −0.5), is forbidden or nearly so: its Kane energy 2|p|²/m is under 0.01 eV. The first transition at that point whose mean Kane energy is 1 eV or more lies 2.66 eV higher.", "Direct absorption that is under 1 per μm, but can still matter in a thick piece, begins at the least direct gap of 4.28 eV.", "Some polarisation reaches 1 per μm at 5.26 eV, and each has done so by 6.12 eV. But they don't all reach it at once until 6.49 eV.", "Up to 11 eV, the mean ε₂, smoothed by 0.1 eV, has peaks of 2.3 at 7.0 eV and 2.9 at 8.3 eV.", "The remaining notes are on the crystal's structure and ground state.", "Its volume ends 6% smaller than in the measured structure from which it began. The calculation leaves out thermal and zero-point expansion.", "The magnetic order is undecided, since the lowest states are too close to rank with confidence. The spins lie 7.6 Å or more apart and hardly couple, so they would be paramagnetic at all but the lowest temperatures."]}, "run_times": {"this_property": ["HSE06 single point with band energies (65 atoms, 18 k-points, bands at 6 k-points, spin-polarised): 34 s on 32 vCPUs (AMD EPYC).", "r²SCAN+rVV10 single point with independent-particle optics (65 atoms, 72 k-points, 264 bands, k·p interpolation between the k-points, spin-polarised): 2.2 min on 16 vCPUs (AMD EPYC).", "r²SCAN+rVV10 single point with independent-particle optics (65 atoms, 72 k-points, 1 k-point for the optics, 88 empty bands, spin-polarised): 5.2 min on 16 vCPUs (Intel Xeon).", "Together these used 2.3 vCPU-hours."]}}